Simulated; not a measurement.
{"material": "K(110) on Ta-ended Ta₂N(0001) (ε-Fe₂N structure)", "family": "metal films on conducting carbides and nitrides", "design": {"metal": "K(110)", "substrate": "Ta2N(0001):Ta"}, "interface": "K(110) on Ta-ended Ta₂N(0001) (ε-Fe₂N structure)", "metal_structure": "bcc", "model": "A clean film on a clean face, at 0 K. It is strained to a common cell with at least six of its atoms to a layer, and never to a smaller one or a multiple of that, even where the two lattices match, so it usually meets the face at many different sites. The work of adhesion is the work to part them, or twice the metal's surface energy if that is less. The contact angle follows from it by the Young–Dupré equation.", "method": "r²SCAN+rVV10 with PAW at 450 eV, in the DFT code. The learned potential PET-MAD searched for the face's reconstruction and the film's placing, and DFT relaxed the lowest that it found, with the ceramic's lower half held and the film's outer layers rigid. There is no dipole correction. Each material's crystal and surface energy, and an insulator's band edges, were calculated once beforehand, and aren't among this design's timed runs.", "check_against_measurements": {"summary": "The work of adhesion was compared with published wetting, mostly read at second hand (Samsonov 1980, Xiao 1996, Nicholas 1998, Frage 2002, and others). Nearly all is of liquid drops, whose works were divided by 0.78, the median ratio of the liquids' measured tensions to the calculated surface energies. Only six pairs on these crystals were scored, too few for a verdict. Changes between Ag, Cu, Co and Ni on TiN were 0.89 J/m² off, against 1.68 for predicting none. The one change of substrate was 2.7 J/m² off, against a single doubtful angle for Co on ZrN, so the least change is supported only for a change of metal. On TiN and TiC, Ag, Cu, Co and Sn came out 0.5 to 1.2 J/m² too high. Pairs that reacted in the laboratory or were disputed were left out, though some are allowed here, such as Co on TiC. The angle was not scored, and the height is unchecked. Those six are all on the rock salt structure. Two that were found later, Cu on Mo₂C and Ag on Ti₂SnC, were missed by 0.1 and 0.2 J/m². The second was calculated to wet fully, so its value is just twice silver's surface energy. The other structures are unchecked, as are films of Sb, Bi and compounds.", "properties": {"work of adhesion": {"bar": "missed, with an error in a change of 1.30 J/m² where at most 0.45 was allowed, on 4 independent changes where 8 were needed", "least_change_taken_as_resolved": "1.5 J/m²"}}}, "warnings": ["This face's ending names its highest atoms, or an ionic crystal's highest cation, which needn't make up its whole outer plane."], "work_of_adhesion_J_per_m2": 0.26, "work_to_part_J_per_m2": 1.26, "work_to_part_before_sides_relax_J_per_m2": 1.28, "work_to_part_by_PET_MAD_J_per_m2": 0.84, "given_back_as_sides_relax_J_per_m2": {"film": 0.01, "ceramic": 0.01}, "contact_angle_degrees": 0, "metal_surface_energy_J_per_m2": 0.13, "ceramic_surface_energy_mean_of_both_faces_J_per_m2": 3.24, "first_layer_above_highest_ceramic_atom_angstrom": 3.16, "first_layer_to_nearest_ceramic_atom": {"K–Ta": {"least_angstrom": 3.25, "mean_angstrom": 3.49, "film_atoms": 6, "film_atoms_near_the_least": 2, "near_means_within_angstrom": 0.35}, "K–N": {"least_angstrom": 4.26, "mean_angstrom": 4.69, "film_atoms": 6, "film_atoms_near_the_least": 2, "near_means_within_angstrom": 0.35}}, "in_the_top_angstrom_of_a_cell_of_the_bare_face": "3 Ta", "area_angstrom2": 120.7, "film_principal_strains": [0.0163, -0.0043], "angle_as_laid_between_film_shortest_in_plane_bond_and_face_shortest_repeat_degrees": 19.1, "k_mesh": [3, 2, 1], "crystals": ["Ta₂N is indexed in P-31m, with a = 5.279 Å, c = 4.921 Å, as DFT relaxed it. It started from the Materials Project's entry mp-1079438, which PET-MAD relaxed first."], "structure_relaxed_by_PET_MAD": {"cell_angstrom": [[7.918, 4.572, 0.0], [-10.558, 9.143, 0.0], [0.0, 0.0, 33.922]], "elements": ["Ta", "Ta", "Ta", "Ta", "Ta", "Ta", "Ta", "Ta", "Ta", "Ta", "Ta", "Ta", "Ta", "Ta", "Ta", "N", "N", "N", "N", "N", "Ta", "Ta", "Ta", "Ta", "Ta", "Ta", "Ta", "Ta", "Ta", "Ta", "Ta", "Ta", "Ta", "Ta", "Ta", "N", "N", "N", "N", "N", "N", "N", "N", "N", "N", "Ta", "Ta", "Ta", "Ta", "Ta", "Ta", "Ta", "Ta", "Ta", "Ta", "Ta", "Ta", "Ta", "Ta", "Ta", "N", "N", "N", "N", "N", "Ta", "Ta", "Ta", "Ta", "Ta", "Ta", "Ta", "Ta", "Ta", "Ta", "Ta", "Ta", "Ta", "Ta", "Ta", "N", "N", "N", "N", "N", "N", "N", "N", "N", "N", "K", "K", "K", "K", "K", "K", "K", "K", "K", "K", "K", "K", "K", "K", "K", "K", "K", "K", "K", "K", "K", "K", "K", "K"], "positions_angstrom": [[-3.55, 6.154, 13.736], [-0.93, 1.607, 13.665], [1.724, 6.172, 13.744], [-0.929, 10.722, 13.742], [-6.214, 10.734, 13.75], [-0.927, 7.541, 13.665], [1.703, 2.992, 13.728], [4.355, 7.548, 13.758], [-6.186, 7.561, 13.756], [-3.549, 12.14, 13.734], [-3.44, 9.148, 13.731], [-0.829, 4.572, 13.793], [1.814, 9.153, 13.728], [-8.726, 9.144, 13.714], [4.479, 4.559, 13.74], [-0.0, 9.156, 12.576], [2.634, 4.577, 12.6], [-2.645, 4.568, 12.599], [-5.281, 9.147, 12.603], [-10.558, 9.138, 12.573], [-4.402, 7.632, 11.368], [-1.767, 3.062, 11.368], [0.877, 7.638, 11.339], [-1.767, 12.204, 11.343], [3.509, 3.062, 11.36], [-1.767, 6.087, 11.361], [0.875, 1.515, 11.34], [3.512, 6.087, 11.361], [0.873, 10.668, 11.353], [-4.409, 10.663, 11.362], [-1.75, 9.153, 11.343], [0.886, 4.577, 11.36], [-4.395, 4.574, 11.364], [-7.027, 9.15, 11.365], [6.168, 4.57, 11.338], [-2.642, 7.62, 10.111], [-0.004, 3.055, 10.112], [2.645, 7.621, 10.11], [-7.916, 7.627, 10.109], [5.272, 3.046, 10.11], [-5.277, 6.101, 10.115], [5.276, 6.103, 10.112], [-0.002, 6.097, 10.112], [-2.647, 10.672, 10.108], [2.645, 1.528, 10.111], [-3.519, 6.095, 8.859], [-0.88, 1.523, 8.859], [1.76, 6.095, 8.859], [-0.88, 10.667, 8.859], [-6.158, 10.667, 8.859], [-0.879, 7.62, 8.859], [1.76, 3.049, 8.859], [-3.519, 3.049, 8.859], [-6.158, 7.62, 8.859], [-3.519, 12.192, 8.859], [-3.52, 9.143, 8.859], [-0.881, 4.572, 8.859], [1.759, 9.143, 8.859], [-8.799, 9.143, 8.859], [4.398, 4.572, 8.859], [0.0, 9.143, 7.675], [2.64, 4.571, 7.675], [-2.639, 4.571, 7.675], [-5.279, 9.143, 7.675], [-10.558, 9.143, 7.675], [-4.375, 7.578, 6.427], [-1.736, 3.007, 6.427], [0.904, 7.578, 6.427], [-1.736, 12.15, 6.427], [3.543, 3.007, 6.427], [-1.736, 6.136, 6.427], [0.903, 1.564, 6.427], [3.543, 6.136, 6.427], [-7.015, 6.136, 6.427], [-4.376, 10.707, 6.427], [-1.805, 9.143, 6.427], [0.834, 4.572, 6.427], [-4.445, 4.572, 6.427], [-7.084, 9.143, 6.427], [6.113, 4.572, 6.427], [-2.639, 7.62, 5.5], [0.001, 3.048, 5.5], [2.64, 7.62, 5.5], [-7.918, 7.62, 5.5], [-5.278, 12.191, 5.5], [-5.279, 6.095, 5.5], [5.279, 6.095, 5.5], [0.0, 6.095, 5.5], [-2.639, 10.667, 5.5], [-7.918, 10.667, 5.5], [3.498, 9.288, 17.02], [7.05, 6.129, 16.936], [-0.048, 12.321, 17.068], [7.084, 12.16, 16.941], [10.556, 9.07, 16.927], [3.542, 15.107, 16.992], [3.389, 12.2, 20.862], [6.902, 9.155, 20.879], [10.394, 6.112, 20.846], [-0.524, 9.871, 20.972], [2.97, 6.833, 20.932], [6.492, 3.781, 20.963], [3.144, 9.523, 24.674], [6.663, 6.475, 24.674], [-0.376, 12.57, 24.674], [7.103, 11.808, 24.674], [10.622, 8.761, 24.674], [3.584, 14.856, 24.674], [3.364, 12.19, 28.422], [6.883, 9.142, 28.422], [10.402, 6.094, 28.422], [-0.596, 9.904, 28.422], [2.924, 6.856, 28.422], [6.443, 3.808, 28.422]]}, "structure_relaxed_by_DFT": {"cell_angstrom": [[7.918, 4.572, 0.0], [-10.558, 9.143, 0.0], [0.0, 0.0, 33.922]], "elements": ["Ta", "Ta", "Ta", "Ta", "Ta", "Ta", "Ta", "Ta", "Ta", "Ta", "Ta", "Ta", "Ta", "Ta", "Ta", "N", "N", "N", "N", "N", "Ta", "Ta", "Ta", "Ta", "Ta", "Ta", "Ta", "Ta", "Ta", "Ta", "Ta", "Ta", "Ta", "Ta", "Ta", "N", "N", "N", "N", "N", "N", "N", "N", "N", "N", "Ta", "Ta", "Ta", "Ta", "Ta", "Ta", "Ta", "Ta", "Ta", "Ta", "Ta", "Ta", "Ta", "Ta", "Ta", "N", "N", "N", "N", "N", "Ta", "Ta", "Ta", "Ta", "Ta", "Ta", "Ta", "Ta", "Ta", "Ta", "Ta", "Ta", "Ta", "Ta", "Ta", "N", "N", "N", "N", "N", "N", "N", "N", "N", "N", "K", "K", "K", "K", "K", "K", "K", "K", "K", "K", "K", "K", "K", "K", "K", "K", "K", "K", "K", "K", "K", "K", "K", "K"], "positions_angstrom": [[-3.577, 6.176, 13.735], [-0.941, 1.621, 13.665], [1.704, 6.189, 13.74], [-0.947, 10.742, 13.735], [-6.214, 10.756, 13.741], [-0.948, 7.514, 13.662], [1.687, 2.958, 13.73], [4.327, 7.532, 13.747], [-6.203, 7.53, 13.732], [-3.569, 12.113, 13.746], [-3.417, 9.148, 13.731], [-0.808, 4.567, 13.774], [1.841, 9.146, 13.742], [-8.706, 9.158, 13.724], [4.5, 4.567, 13.737], [-0.002, 9.147, 12.607], [2.634, 4.571, 12.626], [-2.649, 4.569, 12.621], [-5.278, 9.147, 12.622], [-10.558, 9.137, 12.603], [-4.403, 7.631, 11.364], [-1.772, 3.064, 11.359], [0.877, 7.631, 11.354], [-1.766, 12.198, 11.363], [3.509, 3.059, 11.368], [-1.769, 6.075, 11.355], [0.877, 1.508, 11.346], [3.513, 6.08, 11.366], [0.877, 10.658, 11.363], [-4.406, 10.652, 11.36], [-1.744, 9.142, 11.347], [0.885, 4.571, 11.374], [-4.388, 4.568, 11.361], [-7.02, 9.142, 11.359], [6.17, 4.566, 11.351], [-2.642, 7.616, 10.117], [-0.001, 3.051, 10.121], [2.641, 7.616, 10.12], [-7.918, 7.619, 10.119], [5.274, 3.044, 10.121], [-5.278, 6.096, 10.12], [5.276, 6.096, 10.12], [0.001, 6.092, 10.12], [-2.64, 10.668, 10.118], [2.644, 1.524, 10.119], [-3.519, 6.095, 8.859], [-0.88, 1.523, 8.859], [1.76, 6.095, 8.859], [-0.88, 10.667, 8.859], [-6.158, 10.667, 8.859], [-0.879, 7.62, 8.859], [1.76, 3.049, 8.859], [-3.519, 3.049, 8.859], [-6.158, 7.62, 8.859], [-3.519, 12.192, 8.859], [-3.52, 9.143, 8.859], [-0.881, 4.572, 8.859], [1.759, 9.143, 8.859], [-8.799, 9.143, 8.859], [4.398, 4.572, 8.859], [0.0, 9.143, 7.675], [2.64, 4.571, 7.675], [-2.639, 4.571, 7.675], [-5.279, 9.143, 7.675], [-10.558, 9.143, 7.675], [-4.375, 7.578, 6.427], [-1.736, 3.007, 6.427], [0.904, 7.578, 6.427], [-1.736, 12.15, 6.427], [3.543, 3.007, 6.427], [-1.736, 6.136, 6.427], [0.903, 1.564, 6.427], [3.543, 6.136, 6.427], [-7.015, 6.136, 6.427], [-4.376, 10.707, 6.427], [-1.805, 9.143, 6.427], [0.834, 4.572, 6.427], [-4.445, 4.572, 6.427], [-7.084, 9.143, 6.427], [6.113, 4.572, 6.427], [-2.639, 7.62, 5.5], [0.001, 3.048, 5.5], [2.64, 7.62, 5.5], [-7.918, 7.62, 5.5], [-5.278, 12.191, 5.5], [-5.279, 6.095, 5.5], [5.279, 6.095, 5.5], [0.0, 6.095, 5.5], [-2.639, 10.667, 5.5], [-7.918, 10.667, 5.5], [3.535, 9.331, 16.973], [7.023, 6.177, 16.915], [-0.067, 12.345, 16.968], [7.147, 12.117, 16.913], [10.576, 9.021, 16.881], [3.507, 14.996, 16.956], [3.389, 12.199, 20.874], [6.913, 9.149, 20.852], [10.436, 6.107, 20.88], [-0.54, 9.904, 20.961], [2.961, 6.842, 20.967], [6.494, 3.797, 20.952], [3.145, 9.522, 24.688], [6.664, 6.474, 24.688], [-0.374, 12.569, 24.688], [7.104, 11.807, 24.688], [10.623, 8.76, 24.688], [3.585, 14.855, 24.688], [3.365, 12.188, 28.437], [6.884, 9.141, 28.437], [10.403, 6.093, 28.437], [-0.594, 9.903, 28.437], [2.925, 6.855, 28.437], [6.444, 3.807, 28.437]]}, "work_of_adhesion_is_capped": "The calculated work to part is larger than the metal's own work of cohesion, so the work of adhesion is the latter. The work to part is the interface's, and a margin of under about 0.1 J/m² doesn't settle which would break first.", "run_times": ["search of a film's placings with PET-MAD (114 atoms): 41 s on 16 vCPUs (Intel Xeon).", "r²SCAN+rVV10 relaxation of a slab, 5 runs (24 to 114 atoms): 41 to 206 s each on 16 vCPUs (AMD EPYC, Intel Xeon)."]}